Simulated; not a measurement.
{"material": "amorphous Al₄₂Y₃₃Hf₂₅ oxide", "nominal_atomic_percent": {"Al": 16.0, "Hf": 9.52, "O": 61.9, "Y": 12.57}, "how_its_cells_were_made": "The learned potential PET-MAD-S 1.6 cooled 6 melts of about 99 atoms (starting temperature 4100 to 4500 K) at 91 to 98 K/ps, with its pressure corrected to DFT's, to 45% of their starting temperature, and then to 300 K in a few ps. VASP, in r²SCAN+rVV10 without spin, then relaxed each glass's atoms and volume at 0 K. Springs kept the hot anions from pairing. So fast a quench leaves more disorder than a real glass has, and the composition may really crystallise or unmix.", "cell": "Number 5 of 6. One cell's values scatter about the glass's.", "atoms_in_the_cell": {"Al": 17, "Hf": 9, "O": 63, "Y": 13}, "structure": {"method": "A learned potential's quench, last relaxed in r²SCAN+rVV10 by our DFT code.", "cubic_cell_side_angstrom": 10.767, "positions_angstrom": {"Al": [[6.1, 8.96, 2.97], [3.06, 4.68, 8.73], [9.88, 8.64, 6.12], [10.06, 0.72, 7.15], [7.58, 3.39, 0.59], [7.64, 0.04, 5.3], [2.07, 1.29, 4.37], [2.75, 2.47, 1.43], [2.19, 5.62, 1.94], [5.74, 8.96, 6.09], [5.39, 2.2, 6.73], [2.43, 2.13, 7.2], [0.1, 9.36, 9.06], [5.18, 4.06, 2.1], [8.45, 7.18, 8.69], [10.29, 5.77, 0.09], [4.31, 6.93, 2.6]], "Hf": [[7.8, 6.02, 5.78], [1.64, 10.57, 0.73], [2.14, 7.49, 10.44], [10.64, 3.18, 2.1], [5.0, 0.87, 3.7], [9.09, 8.85, 0.67], [8.26, 3.56, 8.05], [0.2, 6.29, 4.18], [7.59, 0.6, 1.59]], "O": [[1.42, 8.24, 8.56], [1.39, 9.91, 2.64], [3.04, 5.57, 7.17], [9.94, 6.35, 9.26], [6.58, 2.22, 8.05], [4.11, 3.47, 0.87], [6.81, 7.57, 9.32], [4.33, 8.37, 3.58], [0.6, 7.88, 5.48], [9.56, 10.71, 1.41], [2.28, 2.75, 5.53], [5.21, 10.49, 9.34], [1.85, 5.67, 9.51], [10.06, 4.57, 3.45], [7.88, 8.78, 2.43], [4.98, 3.73, 6.05], [6.21, 7.24, 6.15], [6.97, 5.18, 4.16], [4.01, 7.67, 9.27], [3.21, 1.14, 0.27], [10.33, 9.81, 7.38], [3.97, 1.36, 7.51], [6.73, 1.86, 0.2], [8.24, 3.97, 9.91], [9.19, 1.43, 8.59], [8.98, 9.6, 5.03], [6.98, 10.02, 6.88], [4.73, 4.42, 9.09], [7.4, 9.93, 0.13], [3.55, 0.27, 4.86], [10.51, 4.05, 0.29], [6.23, 1.44, 5.35], [9.12, 8.87, 9.37], [2.36, 3.07, 8.7], [3.4, 6.64, 1.13], [0.98, 1.82, 0.99], [1.85, 3.94, 2.19], [0.81, 5.17, 5.64], [0.38, 2.0, 3.73], [6.7, 4.64, 1.43], [7.51, 5.5, 7.81], [0.98, 0.12, 9.49], [3.16, 1.73, 2.99], [10.29, 3.92, 7.87], [2.11, 6.49, 3.53], [3.07, 9.28, 0.12], [8.6, 2.63, 1.87], [7.91, 0.78, 3.58], [4.04, 8.95, 6.56], [5.73, 2.63, 2.99], [6.2, 9.76, 4.55], [9.15, 7.3, 6.99], [8.5, 4.04, 5.93], [9.03, 6.87, 4.37], [0.88, 6.39, 1.07], [0.42, 8.84, 0.13], [9.09, 6.79, 0.93], [5.68, 10.49, 2.11], [0.75, 1.66, 7.25], [4.35, 5.24, 3.14], [1.08, 10.74, 5.13], [5.85, 7.49, 1.88], [9.05, 1.34, 5.84]], "Y": [[0.31, 2.43, 9.49], [7.71, 6.4, 2.51], [10.63, 3.21, 5.68], [2.5, 9.07, 4.69], [10.23, 10.7, 3.63], [0.7, 6.21, 7.65], [7.54, 3.03, 4.19], [5.37, 6.3, 8.13], [3.35, 9.79, 8.42], [4.73, 2.18, 9.84], [7.34, 0.08, 8.84], [3.33, 4.71, 5.17], [5.4, 8.72, 10.67]]}}, "density": {"method": "The volume that VASP's r²SCAN+rVV10 gave after the learned potential's quench.", "known_error": "It was 4% from the measured density (root mean square) in 45 oxide glasses and dense films.", "g_per_cm3": 5.63}, "thermal_conductivity": {"method": "Calculated by the harmonic theory of Allen and Feldman, in r²SCAN+rVV10 without spin, by our plane-wave PAW DFT code. That relaxed the cell's atoms again at its volume, to 0.003 eV/Å, and found its force constants by perturbation theory, at 500 eV and Γ. They were interpolated to 4×4×4 wavevectors, with the long-ranged forces of the Born charges. A mode's diffusivity sums its couplings to the others by the heat flux, and we gave that sum's delta function a Gaussian's standard deviation of 1.2 meV, which is four spacings of the lower half of the modes. The modes have Bose–Einstein statistics, and the structure is frozen at every temperature. Anharmonicity, the long free paths of sound waves, any electrons' heat and a film's interfaces are left out.", "known_error": "It usually reads low, and it failed its check on films. For about 55 bulk oxide glasses at room temperature, it gave a median 0.8 of the measured value, and 0.65 to 1.1 for eight in ten. About a quarter of those were measured as diffusivities, which we multiplied by our own heat capacities. For 19 oxide and nitride films the median was 0.8 too, but that range was 0.5 to 1.6, and it predicted the changes between one laboratory's films no better than assuming none. In–Zn and In–Ga–Zn oxides read 0.45 to 0.75, and no oxide of Hf or Zr could be checked. Other temperatures are nearly unchecked, and the cold values can be much lower still, as Si₃N₄'s was at 100 K.", "at_300_k_w_per_m_k": 0.86, "along_x_y_and_z_at_300_k_w_per_m_k": [0.9, 0.843, 0.838], "by_temperature_w_per_m_k": {"100 K": 0.398, "150 K": 0.568, "200 K": 0.697, "250 K": 0.792, "300 K": 0.86, "400 K": 0.947, "500 K": 0.996, "600 K": 1.02}}, "dielectric_response": {"method": "Perturbation theory in r²SCAN+rVV10 by our DFT code, on a shifted 2×2×2 mesh, with the ions' part from the harmonic modes at Γ. One soft mode can dominate that part in a cell.", "known_error": "These weren't themselves checked against measurements. In 356 oxide cells both constants were a median 2% above those of a method in VASP, whose static constant erred by about 25% against measured oxides. That one was 1.6 to 1.8 times too high for five of nine films with much La or Zr, and only 0.4 to 0.6 of the four highest measured constants, those of Nb₂O₅, SrTa₂O₆, LaLuO₃ and a bismuth borate.", "electronic_dielectric_constant": 3.62, "static_dielectric_constant": 14.7, "mean_born_charges_e": {"Al": 2.81, "Hf": 4.62, "O": -2.19, "Y": 3.75}}, "run_times": ["r²SCAN+rVV10 relaxation, perturbation theory with a field and Allen–Feldman sums in our DFT code (102 atoms): 555 s on 16 vCPUs (AMD EPYC)."]}